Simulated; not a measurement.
{"conductor": "W (bcc)", "boundary": "Σ3 (112)[1-10] symmetric tilt boundary (the coherent twin)", "disorientation_deg": 60.0, "guest": "Mo", "series": ["The resistance that guests add to the Σ3 (112)[1-10] symmetric tilt boundary of W (bcc)", "The resistance that Mo adds to conductors' grain boundaries"], "method": "Landauer transmission at zero bias between two semi-infinite perfect crystals, from plane-wave PAW DFT in our DFT code, in r²SCAN, PBEsol, LAK (the meta-GGA of Lebeda, Aschebrock and Kümmel) and PBEsol+SOC (with spin–orbit coupling), all on one structure. The junction's potential comes from a slab of 39 atoms, with about 15 Å or more of each crystal, k-points that span 38 Å or more, a Gaussian smearing of 0.1 eV and no search for lower electronic states. Each crystal's potential comes from a bulk run of its own. The plane waves fade out smoothly around 450 eV in r²SCAN, 330 eV in PBEsol, 570 eV in LAK and 330 eV in PBEsol+SOC. The conductance per area, G, is averaged over the electrons' energies at 300 K, with the atoms at rest, and is summed over 2,982 inequivalent k-points in r²SCAN, which the program refined. With G₁ and G₂ the perfect crystals' ballistic conductances, the specific resistance is 1/G − (1/G₁ + 1/G₂)/2, a formula that takes the arriving electrons' directions to be randomised. 1 fΩ m² is 10⁻¹⁵ Ω m². Those sizes and methods are of the cell with 8.13 guests per nm². The clean boundary has the same cutoffs, in its own repeat.", "structure_found_by": "The clean boundary is flat, ordered and at 0 K. 3,727 trials on interatomic potentials, ranked by the learned potential PET-MAD, proposed its forms. r²SCAN relaxed the best in a periodic bicrystal, whose boundaries are about 13 Å apart, and this is the lowest that ended soundly, or the simplest that ties with it. It was then set between two perfect crystals at r²SCAN's lattice, which were held at the offset of that bicrystal's grains, and r²SCAN relaxed the 19 Å between them again, in a slab with about 7 Å or more of each. At 1.36 guests per nm², a learned potential proposed the guest's sites, r²SCAN relaxed 3 of them, and the lowest sound one was taken. Each denser cell starts from that site in a smaller repeat, with no new search, so it needn't be the lowest form at its coverage, and whether it would form wasn't calculated. Every cell was relaxed as a bicrystal with guests at one of its two boundaries, whose grains could part and slide, and then between perfect crystals as the clean one was. The guests are an ordered array, and not a random one. The dilute guest had no moment over 0.1 μB, so no cell has spin.", "tests": "On 15 ordered grain boundaries in 11 conductors, 25 Å of each crystal in the slab changed the resistance by at most 0.5%. Relaxing a region about 10 Å thicker around each of those boundaries changed its resistance by at most 2%. As a second code, SIESTA with TBtrans repeated 200 of our smaller ordered boundaries in PBEsol, on the same structures and by the same formula. Of those, 95 had a guest, and 183 were drawn at random. It gave no result on 2 more. Our DFT code's whole resistance differed from SIESTA's by a median 1.3%, and by at most 20%. In seven null tests, in which the guest was the host's own atom in a shaken supercell, the resistance came within 1.5% of the clean boundary's, and our margin for a real change is twice that. Without the refined run, what the guests add in the main method moved by a median 0.2% of the clean boundary's resistance, and by at most 3%, in 51 cells of 19 cases. A null test at copper's coherent twin was then 3.6% off, so without that run the margin is 7% at a boundary that reflects under a tenth.", "lab_check": "We found no usable measurement of what a known amount of an impurity adds to a boundary's resistance. On elemental metals' clean boundaries this method missed its lab check, as in earlier studies, since real polycrystals resisted up to several times as much.", "the_dilute_site": {"about": "In r²SCAN, PBEsol and RPBE, on r²SCAN's structures, scaled to each method's lattice, at a fixed length and at 0 K. A negative energy favours the boundary over the guest's lowest site in the bulk. In 20 tests, twice the area moved such an energy by about 0.04 eV on average (3 to 6% of the mean size), and by 0.2 eV at most. The lab check above isn't of these energies.", "sort": "in place of W", "distance_from_the_boundary's_plane_A": 1.37, "segregation_energy_eV": {"r²SCAN": -0.05, "PBEsol": -0.04, "RPBE": -0.04}}, "by_coverage": [{"guests_per_nm2": 1.36, "guests'_spacing_along_their_rows_and_between_those_A": [9.0, 8.2], "doubts": ["Some of these results are doubtful; see the notes after them."], "results": {"r²SCAN": {"specific_resistance_fOhm_m2": 0.987, "conductance_per_fOhm_m2": 0.4584, "perfect_crystal's_ballistic_conductance_per_fOhm_m2": 0.838, "percent_of_channels_reflected": 45.3, "program's_estimate_of_the_k_sum's_error_in_the_conductance_percent": 0.8}, "PBEsol": {"specific_resistance_fOhm_m2": 0.962, "conductance_per_fOhm_m2": 0.4885, "perfect_crystal's_ballistic_conductance_per_fOhm_m2": 0.922, "percent_of_channels_reflected": 47.0, "program's_estimate_of_the_k_sum's_error_in_the_conductance_percent": 0.7}, "LAK": {"specific_resistance_fOhm_m2": 1.09, "conductance_per_fOhm_m2": 0.4072, "perfect_crystal's_ballistic_conductance_per_fOhm_m2": 0.731, "percent_of_channels_reflected": 44.3, "program's_estimate_of_the_k_sum's_error_in_the_conductance_percent": 0.7}, "PBEsol+SOC": {"specific_resistance_fOhm_m2": 1.17, "conductance_per_fOhm_m2": 0.4084, "perfect_crystal's_ballistic_conductance_per_fOhm_m2": 0.782, "percent_of_channels_reflected": 47.8, "program's_estimate_of_the_k_sum's_error_in_the_conductance_percent": 0.9}}, "clean_boundary's_specific_resistance_fOhm_m2": {"r²SCAN": 0.995, "PBEsol": 0.964, "LAK": 1.11, "PBEsol+SOC": 1.19}, "added_resistance_fOhm_m2": {"r²SCAN": -0.008, "PBEsol": -0.001, "LAK": -0.02, "PBEsol+SOC": -0.02}, "added_as_percent_of_the_clean": {"r²SCAN": -1, "PBEsol": 0, "LAK": -2, "PBEsol+SOC": -2}, "agreement": "The change is within our margin of 3% in every method.", "in_r²SCAN": {"guest's_neighbours_within_1.25_times_its_shortest_bonds_A": {"W": [2.71, 2.72, 2.72, 2.74, 2.74, 2.75, 2.79, 2.79, 3.15, 3.16, 3.16, 3.19, 3.19]}, "widening_over_the_clean_boundary_A": 0.0, "grains'_slide_from_the_start_A": 0.0, "largest_change_in_a_distance_under_3.5_A_from_the_start_A": 0.0, "guest's_Bader_charge_e": 0.13}, "notes_on_the_results": {"doubts": ["In r²SCAN and PBEsol and LAK and PBEsol+SOC this cell or the clean one lacks the second, refined self-consistent run, so their difference is less sure.", "In the transmission's longer slab r²SCAN leaves a force of 0.11 eV/Å on a relaxed atom."]}}, {"guests_per_nm2": 2.71, "guests'_spacing_along_their_rows_and_between_those_A": [5.3, 7.0], "doubts": ["Some of these results are doubtful; see the notes after them."], "results": {"r²SCAN": {"specific_resistance_fOhm_m2": 0.99, "conductance_per_fOhm_m2": 0.4577, "perfect_crystal's_ballistic_conductance_per_fOhm_m2": 0.837, "percent_of_channels_reflected": 45.3, "program's_estimate_of_the_k_sum's_error_in_the_conductance_percent": 0.6}, "PBEsol": {"specific_resistance_fOhm_m2": 0.961, "conductance_per_fOhm_m2": 0.4886, "perfect_crystal's_ballistic_conductance_per_fOhm_m2": 0.921, "percent_of_channels_reflected": 46.9, "program's_estimate_of_the_k_sum's_error_in_the_conductance_percent": 0.7}, "LAK": {"specific_resistance_fOhm_m2": 1.1, "conductance_per_fOhm_m2": 0.405, "perfect_crystal's_ballistic_conductance_per_fOhm_m2": 0.731, "percent_of_channels_reflected": 44.6, "program's_estimate_of_the_k_sum's_error_in_the_conductance_percent": 0.6}, "PBEsol+SOC": {"specific_resistance_fOhm_m2": 1.17, "conductance_per_fOhm_m2": 0.408, "perfect_crystal's_ballistic_conductance_per_fOhm_m2": 0.781, "percent_of_channels_reflected": 47.8, "program's_estimate_of_the_k_sum's_error_in_the_conductance_percent": 0.8}}, "clean_boundary's_specific_resistance_fOhm_m2": {"r²SCAN": 0.995, "PBEsol": 0.964, "LAK": 1.11, "PBEsol+SOC": 1.19}, "added_resistance_fOhm_m2": {"r²SCAN": -0.005, "PBEsol": -0.003, "LAK": 0.0, "PBEsol+SOC": -0.02}, "added_as_percent_of_the_clean": {"r²SCAN": 0, "PBEsol": 0, "LAK": 0, "PBEsol+SOC": -1}, "agreement": "The change is within our margin of 3% in every method.", "in_r²SCAN": {"guest's_neighbours_within_1.25_times_its_shortest_bonds_A": {"W": [2.71, 2.72, 2.72, 2.74, 2.74, 2.75, 2.79, 2.79, 3.15, 3.16, 3.16, 3.19, 3.19]}, "widening_over_the_clean_boundary_A": -0.01, "grains'_slide_from_the_start_A": 0.01, "largest_change_in_a_distance_under_3.5_A_from_the_start_A": 0.05, "guest's_Bader_charge_e": 0.13}, "notes_on_the_results": {"doubts": ["In r²SCAN and PBEsol and LAK and PBEsol+SOC this cell or the clean one lacks the second, refined self-consistent run, so their difference is less sure."]}}, {"guests_per_nm2": 8.13, "guests'_spacing_along_their_rows_and_between_those_A": [2.7, 4.5], "doubts": ["Some of these results are doubtful; see the notes after them."], "results": {"r²SCAN": {"specific_resistance_fOhm_m2": 1.02, "conductance_per_fOhm_m2": 0.4506, "perfect_crystal's_ballistic_conductance_per_fOhm_m2": 0.837, "percent_of_channels_reflected": 46.2, "program's_estimate_of_the_k_sum's_error_in_the_conductance_percent": 0.6}, "PBEsol": {"specific_resistance_fOhm_m2": 0.988, "conductance_per_fOhm_m2": 0.4824, "perfect_crystal's_ballistic_conductance_per_fOhm_m2": 0.922, "percent_of_channels_reflected": 47.7, "program's_estimate_of_the_k_sum's_error_in_the_conductance_percent": 0.6}, "LAK": {"specific_resistance_fOhm_m2": 1.15, "conductance_per_fOhm_m2": 0.3977, "perfect_crystal's_ballistic_conductance_per_fOhm_m2": 0.731, "percent_of_channels_reflected": 45.6, "program's_estimate_of_the_k_sum's_error_in_the_conductance_percent": 0.5}, "PBEsol+SOC": {"specific_resistance_fOhm_m2": 1.16, "conductance_per_fOhm_m2": 0.4103, "perfect_crystal's_ballistic_conductance_per_fOhm_m2": 0.782, "percent_of_channels_reflected": 47.5, "program's_estimate_of_the_k_sum's_error_in_the_conductance_percent": 0.7}}, "clean_boundary's_specific_resistance_fOhm_m2": {"r²SCAN": 0.995, "PBEsol": 0.964, "LAK": 1.11, "PBEsol+SOC": 1.19}, "added_resistance_fOhm_m2": {"r²SCAN": 0.029, "PBEsol": 0.024, "LAK": 0.04, "PBEsol+SOC": -0.03}, "added_as_percent_of_the_clean": {"r²SCAN": 3, "PBEsol": 3, "LAK": 4, "PBEsol+SOC": -3}, "agreement": "The change is within our margin of 3% in some of the methods.", "in_r²SCAN": {"guest's_neighbours_within_1.25_times_its_shortest_bonds_A": {"W": [2.7, 2.72, 2.72, 2.73, 2.78, 2.78, 3.15, 3.16, 3.16, 3.2, 3.2], "Mo": [2.74, 2.74]}, "widening_over_the_clean_boundary_A": -0.02, "grains'_slide_from_the_start_A": 0.02, "largest_change_in_a_distance_under_3.5_A_from_the_start_A": 0.04, "guest's_Bader_charge_e": 0.12}, "notes_on_the_results": {"doubts": ["The methods differ by more than twofold on what the guest adds, so its size is unsettled.", "In r²SCAN and PBEsol and LAK and PBEsol+SOC this cell or the clean one lacks the second, refined self-consistent run, so their difference is less sure.", "In the transmission's longer slab r²SCAN leaves a force of 0.11 eV/Å on a relaxed atom."]}}], "the_boundary": {"about": "In r²SCAN, for the clean boundary in the periodic bicrystal. A bond joins atoms within 3.83 Å. An atom is disturbed if its neighbours lie, as a root mean square, over a tenth of the shortest bond from their places in either grain.", "lattice_constants_A": [3.169, 3.169, 3.169], "energy_J_m2": 0.831, "excess_volume_A3_per_A2": 0.09, "repeat's_area_A2": 12.3, "the_boundary's_plane_is": "a mirror", "disturbed_atoms_per_nm2": 24.4, "net_bonds_missing_per_nm2": 8.1, "shortest_distances_A": {"bicrystal": {"W–W": 2.72}, "bulk": {"W–W": 2.74}}}, "structure_at_8.13_guests_per_nm2": {"guest's_place_among_the_atoms_between_counted_from_0": 6, "repeat_in_the_plane_A": [[4.4816, 0.0, 0.0], [0.0, 2.7444, 0.0]], "lower_crystal": {"fills_the_heights_below_A": 3.283, "vectors_A": [[0.0, 2.7444, 0.0], [-4.4816, 0.0, 0.0], [2.2408, -0.9148, 1.2937]], "atoms_A": [["W", 2.241, 1.377, 6.517]]}, "atoms_between_A": [["W", 2.241, 0.468, 3.927], ["W", 0.001, 2.29, 5.219], ["W", 2.241, 1.377, 6.513], ["W", 0.001, 0.467, 7.814], ["W", 2.241, 2.302, 9.101], ["W", 0.001, 1.363, 10.396], ["Mo", 2.241, 0.455, 11.652], ["W", 0.001, 2.288, 13.021], ["W", 2.241, 0.488, 14.385], ["W", 0.001, 1.397, 15.648], ["W", 2.241, 2.33, 16.946], ["W", 0.0, 0.494, 18.235], ["W", 2.241, 1.405, 19.536], ["W", 0.0, 2.318, 20.828], ["W", 2.241, 0.495, 22.121]], "upper_crystal": {"fills_the_heights_above_A": 22.766, "vectors_A": [[0.0, -2.7444, 0.0], [4.4816, 0.0, 0.0], [-2.2408, 0.9148, 1.2937]], "atoms_A": [["W", 2.241, 1.403, 19.531]]}}, "run_times": ["r²SCAN relaxation between two leads, in our DFT code, 2 runs (25 atoms): 31 to 68 s each on 16 vCPUs (AMD EPYC).", "r²SCAN relaxation of a bicrystal and its third vector, in our DFT code, 2 runs (120 atoms): 95 to 101 s each on 32 vCPUs (AMD EPYC, Intel Xeon).", "r²SCAN relaxation between two leads, in our DFT code, 2 runs (75 to 150 atoms): 94 to 1,004 s each on 32 vCPUs (AMD EPYC, Intel Xeon).", "r²SCAN transmission in our DFT code, 2 runs (117 to 234 atoms): 4,952 to 6,644 s each on 32 vCPUs (AMD EPYC, Intel Xeon).", "PBEsol transmission in our DFT code, 2 runs (117 to 234 atoms): 3,892 to 5,144 s each on 32 vCPUs (AMD EPYC, Intel Xeon).", "LAK transmission in our DFT code, 2 runs (117 to 234 atoms): 3,817 to 24,627 s each on 32 vCPUs (AMD EPYC, Intel Xeon).", "PBEsol+SOC transmission in our DFT code, 3 runs (39 to 234 atoms): 74 to 2,298 s each on one H100.", "r²SCAN transmission in our DFT code, 2 runs (39 atoms): 415 to 1,534 s each on 16 vCPUs (Intel Xeon).", "PBEsol transmission in our DFT code, 2 runs (39 atoms): 310 to 1,067 s each on 16 vCPUs (Intel Xeon, Intel Xeon 6975P-C).", "LAK transmission in our DFT code, 2 runs (39 atoms): 623 to 1,498 s each on 16 vCPUs (AMD EPYC 9755, Intel Xeon).", "r²SCAN relaxation of a bicrystal and its third vector, in our DFT code, 4 runs (20 to 60 atoms): 28 to 94 s each on 16 vCPUs (AMD EPYC, Intel Xeon).", "PBEsol+SOC transmission in our DFT code (39 atoms): 1,379 s on 32 vCPUs (AMD EPYC)."]}